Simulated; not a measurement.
{"formula": "Sc5Si6", "space_group": "Cmmm", "property": "optical response and colour of a metal", "method": {"name": "r²SCAN", "program": "dft", "known_error": "In our tests on 21 metals, its reflectance near 633 nm missed the measured one by 4 percentage points in the median, but by 19 to 28 in copper, TiN and AuAl₂, and in an earlier test by 38 in VN."}, "notes": ["The spectrum is that of independent particles, without local fields or spin–orbit coupling. The free electrons' damping isn't calculated, but taken as 0.1 eV. The transitions between bands are smeared by 0.1 eV, and their lifetimes, which would smooth peaks and dips, are left out.", "A reflectance is a flat surface's at normal incidence, and the colour is that of its mirror reflection in daylight. They and ε are means over polarisations. The film is free-standing and has that mean ε, and the sunlight is AM1.5G. The sphere is far smaller than the wavelength, and a value for a range is a mean over photon energy.", "The lowest plasmon is taken as the first energy at which ε₁ rises through zero with an ε₂ under 2, or under 5 if that zero is sharp. The strongest peak of energy loss can lie far higher. Over 8 eV ε₁ often grazes zero, so the plasmon can be many eV wide, and another zero could have counted. Its energy hasn't been tested against measurement."], "values": {"unscreened_plasma_energy_of_free_electrons_eV": 3.32, "least_unscreened_plasma_energy_over_polarisations_eV": 2.26, "polarisation_of_plasmon_and_onset": "along a", "lowest_plasmon_eV": 16.58, "interband_onset_eV": null, "reflectance_percent": {"450 nm": 46, "550 nm": 50, "633 nm": 53, "650 nm": 53}, "permittivity_at_633_nm": {"ε1": 3.2, "ε2": 21}, "interband_ε2": {"0.5 eV": 48, "0.75 eV": 36, "1 eV": 24, "1.25 eV": 21, "1.5 eV": 20, "2 eV": 20, "3 eV": 14, "5 eV": 11}, "colour_CIELAB": {"L*": 76, "a*": 1, "b*": 5, "C*": 5}, "sunlight_absorbed_by_an_opaque_piece_percent": 47, "daylight_through_a_10_nm_film_percent": 25, "width_of_hyperbolic_range_eV": 0.0, "absorption_of_a_small_sphere_in_water_um2_per_um3": {"400 to 700 nm": 15, "700 to 1350 nm": 5.5}, "mean_interband_ε2_from_800_to_2500_nm": 28}, "structure": {"cell": {"a": 3.702, "b": 26.775, "c": 3.942}, "sites": [["Sc", "2a", 0, 0, 0], ["Sc", "4i", 0, 0.3843, 0], ["Sc", "4j", 0, 0.1988, 0.5], ["Si", "4i", 0, 0.2795, 0], ["Si", "4j", 0, 0.0972, 0.5], ["Si", "4j", 0, 0.4576, 0.5]], "relaxed_in": "r²SCAN", "starting_structure": "a calculated one from the Alexandria database"}, "ground_state": {"method": "r²SCAN", "program": "dft", "energy_above_hull_meV_per_atom": 29, "magnetic_order": "none"}, "notes_on_the_results": {"notes": ["The free electrons' plasma energy is 3.32 eV (4.7 along a, 2.5 along b and 2.3 along c). The plasmon is given for light polarised along a, where the crystal conducts best. That polarisation's ε₁ first rises through zero at 1.32 eV, but with an ε₂ of 19 that is too damped to count as a plasmon. The lowest zero that is sharp, or has little loss, is the plasmon at 16.58 eV.", "For light polarised along a, the ε₂ of the transitions between bands is already over 1 at 0.3 eV, the lowest energy that is looked at, so no onset is given. A clear window, in which it stays under 1 just above the plasmon, is looked for only where the plasmon lies under 5 eV.", "At 633 nm, by axis, ε is 2.5 + 23i along a, −0.38 + 20i along b and 7.5 + 21i along c. Depending on the polarisation, it reflects 54% along a, 54% along b and 50% along c, a contrast of 4 points.", "The absorption of a small sphere of it in water has no strong, clear peak between 0.5 and 5 eV, but rises to 45 μm² per μm³ by 5 eV. The sphere's plasmon needs ε₁ near −3.5 and a small ε₂.", "From 0.3 eV, the lowest energy that is looked at, to 1.32 eV, ε₁ is negative for one polarisation and positive for another, and that is the widest of several such stretches. But to count as hyperbolic it has to be larger in size than ε₂ in both, and no such range is 0.05 eV wide. Within that stretch it comes nearest at 0.88 eV, where ε is −10 + 27i along a, −10 + 41i along b and 8.0 + 21i along c."]}, "run_times": {"this_property": ["r²SCAN single point with independent-particle optics (11 atoms, 495 k-points, 83 empty bands): 18 min on 4 vCPUs (AMD EPYC)."]}}